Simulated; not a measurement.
{"formula": "Cu2SiS3", "space_group": "Cmc2_1", "property": "lattice thermal conductivity", "of": {"temperature_K": 600}, "method": {"name": "the phonons' Boltzmann equation with three-phonon, four-phonon and isotope scattering, and wave-like tunnelling between branches, on forces from r²SCAN", "program": "The DFT code, phono3py 4.13 and FourPhonon 1.3, with our own scripts for the force constants", "known_error": "In our test of r²SCAN near 300 K on 7 crystals with such strongly damped phonons, it was typically a factor of 1.4 from the measured value, and mostly too low."}, "notes": ["The crystal is taken as perfectly ordered, and any mixing of its elements on one kind of site, as in a solid solution, would usually lower the conductivity, and greatly if their masses differ widely.", "The conductivity is a mean over directions, for the perfect lattice as it is at 0 K, whether or not that survives to this temperature.", "The force constants were fitted to the forces in 118 randomly displaced supercells, with Born charges found by perturbation theory with r²SCAN.", "The strongest bonds set the cubic forces' share, which says little of a loosely held atom.", "The carriers' medians are weighted by the heat that each mode carries, and that of the free path needn't be the product of the other two. These medians follow whichever modes still carry the heat, so more scattering can raise them.", "Branches are counted from the lowest at each wavevector.", "The phonons' mesh has 810 wavevectors, and a listed mode's share of the heat is that of all its equivalent wavevectors together. The modes nearest Γ also stand for the longer waves that the mesh misses, so their shares, and those of the lowest frequencies, depend on the mesh. The four-phonon rates are sampled at random, so the lifetime and share of a mode that is scattered mostly that way can be far off.", "Tunnelling between branches is in the conductivity, and is left out of the shares of the heat and of the medians. Tunnelling isn't calculated again for any figure in grains, with one isotope or without four-phonon scattering.", "The grains' walls are taken to scatter every phonon.", "Wavevectors q are in the reciprocal axes of the conventional cell.", "The remaining notes are on the crystal's structure and ground state.", "r²SCAN puts Cu's and Ag's filled d levels too high, so such a compound's gap is typically 0.6 to 1.1 eV too narrow, and can close."], "caution": "Some of these results are doubtful; see the notes after them.", "structure": {"cell": {"a": 10.912, "b": 6.351, "c": 6.043}, "sites": [["Cu", "8b", 0.1614, 0.1638, 0], ["Si", "4a", 0, 0.3309, 0.471], ["S", "4a", 0, 0.3448, 0.8429], ["S", "8b", 0.1616, 0.177, 0.375]], "relaxed_in": "r²SCAN", "starting_structure": "a calculated one from the Materials Project"}, "values": {"conductivity_W_per_m_K": 2.7, "conductivity_by_axis_W_per_m_K": {"a": 2.6, "b": 2.6, "c": 2.8}, "isotopically_pure_conductivity_W_per_m_K": 2.7, "conductivity_in_100_nm_grains_W_per_m_K": 1.4, "lattice_thermal_diffusivity_mm2_per_s": 1.2, "isochoric_heat_capacity_MJ_per_m3_K": 2.29, "heat_carriers": {"median_free_path_nm": 88, "median_speed_km_per_s": 2.8, "median_lifetime_ps": 30, "percent_of_heat_capacity_that_carries_half_the_heat": 0.18}, "frequency_below_which_heat_is_carried_cm-1": {"50%": 36, "90%": 65}, "percent_of_heat_by_frequency_cm-1": {"0 to 20": 18, "20 to 30": 10, "30 to 40": 28, "40 to 50": 22, "50 to 60": 9, "60 to 70": 5, "70 to 80": 3, "over 80": 4}, "percent_of_heat_by_branch": {"1": 34, "2": 39, "3": 21, "4": 1, "5": 1, "6": 0, "7 to 36": 4}, "modes_that_carry_the_most_heat": [{"branch": 3, "at": "q = (0, 0, 1/9)", "equivalent_wavevectors": 2, "frequency_cm-1": 40, "speed_km_per_s": 6.3, "lifetime_ps": 31, "percent_of_heat": 4.5}, {"branch": 3, "at": "q = (0, 1/9, 0)", "equivalent_wavevectors": 2, "frequency_cm-1": 34, "speed_km_per_s": 5.7, "lifetime_ps": 38, "percent_of_heat": 4.2}, {"branch": 2, "at": "q = (1/5, 1/9, 1/9)", "equivalent_wavevectors": 8, "frequency_cm-1": 36, "speed_km_per_s": 3.2, "lifetime_ps": 32, "percent_of_heat": 3.7}, {"branch": 2, "at": "q = (1/5, 0, 0)", "equivalent_wavevectors": 2, "frequency_cm-1": 19, "speed_km_per_s": 3.0, "lifetime_ps": 110, "percent_of_heat": 3.7}, {"branch": 2, "at": "q = (0, 1/9, 0)", "equivalent_wavevectors": 2, "frequency_cm-1": 17, "speed_km_per_s": 2.9, "lifetime_ps": 120, "percent_of_heat": 3.5}, {"branch": 3, "at": "q = (1/5, 0, 0)", "equivalent_wavevectors": 2, "frequency_cm-1": 36, "speed_km_per_s": 5.5, "lifetime_ps": 30, "percent_of_heat": 3.4}, {"branch": 2, "at": "q = (0, 1/9, 1/9)", "equivalent_wavevectors": 4, "frequency_cm-1": 30, "speed_km_per_s": 3.4, "lifetime_ps": 47, "percent_of_heat": 3.3}, {"branch": 2, "at": "q = (0, 0, 1/9)", "equivalent_wavevectors": 2, "frequency_cm-1": 17, "speed_km_per_s": 2.7, "lifetime_ps": 110, "percent_of_heat": 3.1}], "heat_capacity_weighted_anharmonic_linewidth_percent_of_frequency": 6.9, "cubic_forces_at_classical_thermal_displacements_percent_of_harmonic": 28, "four_phonon_percent_of_heat_carrying_phonons_scattering": 24, "tunnelling_percent_of_conductivity": 7}, "ground_state": {"method": "r²SCAN", "program": "dft", "energy_above_hull_meV_per_atom": 8, "magnetic_order": "none"}, "notes_on_the_results": {"notes": ["The conductivity would be 31% higher without four-phonon scattering, and unchanged in the relaxation-time approximation.", "Our own correction for the longest sound waves, which phono3py's mesh samples poorly, gives 21% of the conductivity.", "At 600 K its phonons are strongly damped. Heat then also shifts their frequencies, which is left out, and can change the value by a third or more.", "A separate calculation of its harmonic spectrum, by frozen waves, found no imaginary mode at its own wavevectors."]}, "run_times": {"this_property": ["Drawing of randomly displaced supercells: 2 s on 4 vCPUs (AMD EPYC).", "r²SCAN single point, 94 runs: from 7 s (48 atoms, 2×2×2 k-mesh) to 22 s (60 atoms, 9 k-points) on 16 vCPUs (AMD EPYC), summing to 18 min.", "r²SCAN single point, 28 runs (36 atoms): from 17 s (2×2×2 k-mesh) to 27 s (12 k-points) on 4 vCPUs (AMD EPYC), summing to 10 min.", "r²SCAN DFPT permittivity and Born charges with their ground state (12 atoms, 72 k-points, further k-points of its own for the field's response): 23 s on 16 vCPUs (AMD EPYC).", "phono3py and FourPhonon, phonon Boltzmann transport with three-phonon scattering and randomly sampled four-phonon processes, after a fit of force constants to given forces (12 atoms, 810 three-phonon q-points): 3.7 min on 16 vCPUs (AMD EPYC).", "Together these used 6.6 vCPU-hours."]}}